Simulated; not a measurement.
{"fragment": "COOH", "formula": "CHO2", "covered_by": "CO*, 12 in the cell, or 10.7 a nm²", "face": "Mo(110)", "about": "Part of a network of reactions for the thermal atomic layer deposition of Mo on itself. The slab was cut from the crystal at rev-vdW-DF2's lattice (a = 3.149 Å), and is 6.7 Å thick, with its lowest 50% of atoms held. In rev-vdW-DF2's tests of this slab with Cl, CO and an adatom, a finer k-mesh than the energies' moved an energy of adsorption by up to 0.03 eV (1.5%), a wider cell (where the site was the same) by 0.02 eV (0.8%), and more held layers by 0.02 eV (0.9%), where the percentages are of those energies' mean size. ", "method": "Plane-wave PAW DFT in our DFT code. rev-vdW-DF2 made the structures and vibrations, from starts that learned potentials proposed, and r²SCAN+rVV10, optB88-vdW and RPBE are single points on those structures. optB88-vdW is close kin to rev-vdW-DF2, so their agreement shows little. RPBE has no dispersion, so it binds large fragments too weakly, to the slab and to each other. A star marks what is adsorbed. Energies are electronic, with no zero-point energy unless they say so. PET-MAD ran with D3 dispersion. The slab is Mo64, with its lowest 32 atoms held, in a cell of 1.12 nm² by 22.5 Å, with a dipole correction. Its k-mesh is 2×2 shifted for structures and 3×3 for energies, which are extrapolated from a Gaussian smearing of 0.2 eV. Each energy had a search for lower electronic states. rev-vdW-DF2's also tested for a magnet, and the other methods have spin only where it found one. In a bond or a structure the slab's atoms are marked (s) and the layer's (l), and z is from the slab's highest atom under the layer alone. Atoms count as bonded within 1.22 times the sum of their covalent radii plus 0.1 Å, and hollows of different stacking aren't told apart. Wavenumbers are with the slab held still, so by the reduced mass the stretch of a bond to one of its atoms is too low, by up to about half where that atom is much the lighter. The layer is held still too, so the stretch of a heavy atom's bond to one of its light atoms can be several times too low. The layer's copies are spectators, and whatever the equation names is added to them. Every structure has that same count, which stay whole on the slab but are arranged anew, and its energy is taken against the layer alone, as its own search arranged it, which needn't be the lowest way. What is added can squeeze the spectators into the rest of a small cell, which can cost more than on a wide face at this coverage. Only a metal atom that is added, bare or in a complex, may bond to spectators, and not if one of its ligands is their like. Any other bond to one counts as another species, and so as another step. Whether such a layer would form, or last at a process's temperature, isn't tested here.", "the_layer_alone_in_rev-vdW-DF2": {"copies_by_their_bonds": {"C to 1 Mo": 8, "C to 3 Mo": 4}}, "known_errors": ["Against 9 binding energies of H, O and small molecules on Ru, Rh and Ir, derived from measurements, the mean absolute error was 0.33 eV (29% of the mean size) in rev-vdW-DF2, 0.49 (43%) in r²SCAN+rVV10, 0.33 (29%) in optB88-vdW and 0.29 (25%) in RPBE. In rev-vdW-DF2, all of them were too strong. RPBE's error is mostly that of NH₃ and two alkanes, which it binds too weakly or not at all. In rev-vdW-DF2, 7 differences between them of over 0.2 eV (0.61 on average) were 25% off, and 100% had the right sign. So rev-vdW-DF2 missed our pass mark (0.2 eV and 25%, with differences under 50% off and 85% right in sign). Trends between faces are barely tested. No measured case had a halogen, a precursor or a large ligand, or was on Mo or a compound.", "That check is of clean faces. Among spectators only two values were checked, water's binding among O on Ru and CO's barrier to burning among O on Rh (with 0.44 of a layer, against the measured 0.5), and the mean absolute error was 0.18 eV (20% of the mean size) in rev-vdW-DF2, 0.33 (37%) in r²SCAN+rVV10, 0.18 (21%) in optB88-vdW and 0.27 (30%) in RPBE. These are too few for a pass.", "A lower arrangement may exist. A fragment that is no step's reactant has seldom had such a start.", "Of 161 random states and tops on covered faces, a search twice as long from another seed found one lower by over 0.1 eV for 29 (18%), by 1.12 eV at most, and only a higher one for 25. It found one for 1 of the 2 that had none.", "In 14 random cases with no spin in the narrower cells, VASP's r²SCAN+rVV10 gave the saddles' heights over their two ends within 0.008 eV of this program's on average (1.0% of their mean size), and 0.04 eV at worst."], "search": "The learned potential PET-MAD relaxed 72 starts, and then 32 changes to the lowest. Some were set aside, as it bonded to a spectator (23 starts); it broke up (4 starts). Another learned potential relaxed the lowest again. DFT relaxed 5 of the proposed structures.", "reaction": "2 H2O(g) + CH4(g) → COOH* + 3.5 H2(g)", "its_energy_eV": {"covered": {"rev-vdW-DF2": 1.45, "r²SCAN+rVV10": 1.32, "optB88-vdW": 1.54, "RPBE": 3.25, "range": "1.93 eV, 102% of their mean size (0.22 eV without RPBE)", "signs": "agree"}, "clean": {"rev-vdW-DF2": 0.56, "r²SCAN+rVV10": 0.6, "optB88-vdW": 0.51, "RPBE": 1.54}}, "rise_from_the_clean_face_eV": {"rev-vdW-DF2": 0.89, "r²SCAN+rVV10": 0.72, "optB88-vdW": 1.03, "RPBE": 1.71, "range": "0.99 eV, 91% of their mean size (0.31 eV without RPBE)", "signs": "agree"}, "in_rev-vdW-DF2": {"bonded": "O to 3 Mo; C to 3 Mo", "bonded_on_the_clean_face": "O to 3 Mo; C to 3 Mo", "bonds_to_the_slab_Å": {"O1–Mo(s)": [2.17, 2.29, 2.29], "C2–Mo(s)": [2.19, 2.45, 2.45]}, "own_bonds_Å": {"O1–C2": 1.38, "C2–O3": 1.32, "O3–H4": 0.98}, "bader_charge_e": -0.81, "bader_charges_e": {"O1": -1.12, "C2": 0.77, "O3": -1.06, "H4": 0.6}, "work_function_eV": {"the_layer_alone": 6.63, "with_it": 6.42}, "wavenumbers_cm-1": "93 231 245 283 293 430 536 645 892 1197 1296 3517", "to_the_nearest_spectators_Å": ["C2–C(l) 2.68", "O1–C(l) 2.94", "O1–C(l) 2.94"], "structure_Å": "O1 0.00 0.00 1.38; C2 -1.10 0.78 1.67; O3 -1.28 0.90 2.97; H4 -0.58 0.41 3.47; Mo(s) -1.50 -0.86 -0.11; Mo(s) 0.31 1.71 -0.11; Mo(s) 1.27 -0.90 -0.13; Mo(s) -2.37 1.68 0.14; C(l) -3.28 2.32 1.85; C(l) 1.97 2.16 1.61; C(l) -1.38 -2.58 1.62"}, "run_times": ["a search for a fragment's layers with the learned potential PET-MAD (104 atoms): 2,762 s on 16 vCPUs (AMD EPYC).", "anneals by molecular dynamics, and relaxations with a learned potential, and not DFT (88 atoms): 91 s on one shared H100.", "relaxations with a learned potential, and not DFT, 2 runs (88 to 92 atoms): 1 s each on one shared H100.", "rev-vdW-DF2 relaxation of a slab in our DFT code, 9 runs (88 to 92 atoms): 81 to 413 s each on 16 vCPUs (AMD EPYC, Intel Xeon).", "rev-vdW-DF2 single point on a slab in our DFT code, with a search for lower electronic states, 4 runs (88 to 92 atoms): 35 to 516 s each on 16 vCPUs (AMD EPYC, Intel Xeon).", "a search for a fragment's poses with the learned potential PET-MAD (68 atoms): 92 s on 16 vCPUs (AMD EPYC).", "a search for a fragment's poses among spectators with the learned potential PET-MAD (92 atoms): 473 s on 16 vCPUs (Intel Xeon).", "r²SCAN+rVV10 single point on a slab in our DFT code, with a search for lower electronic states, 2 runs (88 to 92 atoms): 129 to 210 s each on 16 vCPUs (AMD EPYC, Intel Xeon).", "optB88-vdW single point on a slab in our DFT code, with a search for lower electronic states, 2 runs (88 to 92 atoms): 49 to 55 s each on 16 vCPUs (AMD EPYC).", "RPBE single point on a slab in our DFT code, with a search for lower electronic states, 2 runs (88 to 92 atoms): 42 to 44 s each on 16 vCPUs (AMD EPYC).", "rev-vdW-DF2 force constants of an adsorbate by finite differences in our DFT code (92 atoms): 845 s on 16 vCPUs (Intel Xeon)."]}